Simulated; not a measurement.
{"material": "MoIr₃ on 4H-SiC(0001)", "family": "contacts to silicon carbide", "design": {"semiconductor": "4H-SiC", "face": "(0001)", "contact": "MoIr3"}, "name": "MoIr₃ on 4H-SiC(0001)", "semiconductor": "4H-SiC", "semiconductor_face": "(0001)", "contact": "MoIr3", "contact_structure": "relaxed from COD 1523680", "contact_space_group": "P6_3/mmc", "spin": "none, so any magnetic order is left out", "terminating_element": null, "segregated_element": null, "method": "Periodic cells of alternating semiconductor and contact, each with two interfaces and its own orientation of the contact, which takes the strain. The learned potential PET-MAD chose each cell's endings and arrangement. Our DFT code then relaxed all but the semiconductor's middle in r²SCAN (PAW, 480 eV). A barrier joins r²SCAN's Fermi level to the bulk's HSE06 band edges through the electrostatic potential in that middle, with spin–orbit coupling in the valence edge. It is the named face's, and the interface energy is the mean of that face's and the opposite one's. The interface energy is against the bulk semiconductor and the strained contact, whose strain energy is the learned potential's, at the chemical potentials given, which are in the middle of any range that is left free, and against the pure element for any added atoms. That with no reservoir has each cell at the potentials that favour it least, of those that the two crystals allow. A relaxation has settled once its forces are under 0.12 eV/Å and the next step promises under 0.03 eV, or once they are under 0.35 eV/Å and two steps have gained under 0.03 eV.", "check_against_measurements": {"summary": "This method failed its comparison with measurements on such contacts. Against 8 published barriers of cleanly laid or reacted contacts on bare 6H-SiC, it was 0.39 eV off (root mean square), and 0.18 eV too high on average. Seven more, on oxygen-covered 3C-SiC, were 0.71 eV too low. Over all 15, the difference between two contacts was 0.51 eV off, which is worse than the 0.41 eV of predicting none, and had the right sign in only 12 of 23 pairs that differ by 0.2 eV or more. Most compounds, and interface energies, are unchecked. The calculated gaps are 0.11 to 0.14 eV under the measured ones in Hara's thesis (Kyoto University). So these values are this method's, and aren't known to be a real contact's.", "properties": {}}, "notes": ["with one cell, the barrier is that of the arrangement found, and another search could give a different one", "on this polar face the barrier is rough, as the potential's slope in the semiconductor's middle is followed in a straight line to the face", "every interface is clean and at 0 K; the search lets the outer 3 to 4 Å of each crystal mix, which for a reactive metal can take up most or all of the contact, as that may be only 11 Å thick", "the search is short and can miss the lowest arrangement, and the barriers have no image lowering or band bending", "the k-mesh is shifted to leave out the zone's centre, so states at a band's very edge aren't sampled; a negative barrier means that the Fermi level lies in the band, and its size is rough", "VASP supplied the band edges' small steps from the k-mesh to the true extrema, and the spin–orbit shift", "the search could add or remove outer atoms, so the element that meets the contact needn't be the one that usually ends this face"], "electron_barrier_eV": 2.27, "hole_barrier_eV": 0.86, "hse06_band_gap_eV": 3.14, "interface_energy_J_per_m2": 0.71, "interface_energy_with_no_reservoir_J_per_m2": 1.75, "values_are": "means over the cells", "cells_without_a_result": 0, "barrier_standard_error_eV": 0.27, "barrier_standard_error_is": "from the 0.27 eV by which such a contact's cells usually scatter", "chemical_potentials_against_the_elements_eV": {"Si": -0.36, "C": -0.36, "Mo": -0.72, "Ir": -0.24}, "cells": [{"contact_face": "(0001)", "contact_strains_percent": [-3.2, -3.2], "area_angstrom2": 24.6, "formula": "C24Ir21Mo5Si29", "electron_barrier_eV": 2.27, "hole_barrier_eV": 0.86, "interface_energy_J_per_m2": 0.71, "rough_electron_barrier_at_the_opposite_face_eV": 0.78, "k_mesh": [6, 6, 1], "largest_force_eV_per_angstrom": 0.038, "relaxation_settled": true, "thickest_mixed_layer_angstrom": 0.8, "contact_atoms": 26, "contact_atoms_over_3.6_angstrom_from_the_semiconductors": 13, "structure_from_the_learned_potential": {"lattice_angstrom": [[0.0, 5.327, 0.0], [-4.614, -2.664, 0.0], [-1.53, -2.675, 37.923]], "species": ["Ir", "Ir", "Ir", "Mo", "Si", "Ir", "Ir", "Ir", "Si", "Si", "Si", "C", "C", "C", "Si", "Si", "Si", "C", "C", "C", "Si", "Si", "Si", "C", "C", "C", "Si", "Si", "Si", "C", "C", "C", "Si", "Si", "Si", "C", "C", "C", "Si", "Si", "Si", "C", "C", "C", "Si", "Si", "Si", "C", "C", "C", "Si", "Si", "Si", "C", "C", "C", "Si", "Si", "Si", "Ir", "Ir", "Ir", "Si", "Ir", "Ir", "Ir", "Mo", "Ir", "Mo", "Ir", "Ir", "Mo", "Ir", "Ir", "Ir", "Ir", "Mo", "Ir", "Ir"], "cartesian_positions_angstrom": [[-2.274, 2.2, -13.934], [-2.304, -0.393, -13.927], [-0.045, 0.88, -13.926], [-0.003, 3.558, -13.755], [-3.074, 3.552, -12.116], [-1.151, 2.435, -11.338], [-0.389, 5.105, -11.334], [-3.076, 0.447, -11.329], [-1.812, 4.25, -9.736], [-4.315, -1.033, -9.735], [-3.103, 2.106, -9.732], [-1.55, 4.425, -7.874], [-3.082, 1.791, -7.873], [-4.597, -0.894, -7.874], [-1.538, 0.886, -7.273], [-4.614, 0.886, -7.259], [-3.076, 3.55, -7.189], [-1.537, 0.887, -5.37], [-3.076, -1.776, -5.325], [-4.613, 0.887, -5.364], [-4.618, -0.886, -4.718], [-1.534, 4.442, -4.718], [-3.075, 1.77, -4.718], [-4.614, -0.888, -2.836], [-1.538, 4.44, -2.836], [-3.076, 1.776, -2.836], [-3.076, 0.0, -2.205], [0.0, 0.0, -2.205], [-1.538, 2.664, -2.205], [-3.076, 0.0, -0.312], [0.0, 0.0, -0.312], [-1.538, 2.664, -0.312], [-4.614, -0.888, 0.312], [-1.538, 4.44, 0.312], [-3.076, 1.776, 0.312], [-4.614, -0.888, 2.199], [-1.538, 4.44, 2.199], [-3.076, 1.776, 2.199], [-1.538, 0.888, 2.83], [-3.076, -1.776, 2.83], [-4.614, 0.888, 2.83], [-1.538, 0.888, 4.721], [-3.075, -1.774, 4.722], [-4.612, 0.889, 4.723], [-4.614, -0.888, 5.352], [-1.537, 4.44, 5.352], [-3.074, 1.777, 5.353], [-4.614, -0.889, 7.236], [-1.54, 4.444, 7.236], [-3.072, 1.78, 7.237], [-3.081, 0.004, 7.874], [-4.613, 2.66, 7.874], [-1.533, 2.67, 7.874], [-4.612, 2.647, 9.763], [-3.093, 0.009, 9.762], [-1.523, 2.677, 9.763], [-0.006, 1.752, 10.424], [-3.049, 1.785, 10.425], [-1.556, -0.866, 10.427], [-2.565, 2.068, 12.771], [-4.598, -1.477, 12.771], [-2.04, -0.607, 12.774], [-4.603, 0.882, 13.029], [-3.88, 2.264, 15.103], [-1.552, 3.48, 15.102], [-3.768, -0.44, 15.104], [-1.527, 0.878, 15.028], [-0.75, 2.214, 17.304], [-3.064, 3.546, 17.35], [-0.761, 4.87, 17.304], [-3.072, 0.889, 17.306], [-1.528, 0.883, 19.564], [-3.84, -0.442, 19.556], [-1.52, 3.547, 19.556], [-3.84, 2.205, 19.556], [-0.76, 2.216, 21.83], [-3.067, 3.547, 21.705], [-0.761, 4.879, 21.83], [-3.069, 0.887, 21.828]]}, "structure_relaxed_in_r2scan": {"lattice_angstrom": [[0.0, 5.327, 0.0], [-4.614, -2.664, 0.0], [-1.557, -2.66, 37.957]], "species": ["Ir", "Ir", "Ir", "Mo", "Si", "Ir", "Ir", "Ir", "Si", "Si", "Si", "C", "C", "C", "Si", "Si", "Si", "C", "C", "C", "Si", "Si", "Si", "C", "C", "C", "Si", "Si", "Si", "C", "C", "C", "Si", "Si", "Si", "C", "C", "C", "Si", "Si", "Si", "C", "C", "C", "Si", "Si", "Si", "C", "C", "C", "Si", "Si", "Si", "C", "C", "C", "Si", "Si", "Si", "Ir", "Ir", "Ir", "Si", "Ir", "Ir", "Ir", "Mo", "Ir", "Mo", "Ir", "Ir", "Mo", "Ir", "Ir", "Ir", "Ir", "Mo", "Ir", "Ir"], "cartesian_positions_angstrom": [[-2.235, 2.194, -13.933], [-2.27, -0.398, -13.917], [-0.013, 0.86, -13.952], [0.03, 3.549, -13.75], [-3.08, 3.549, -12.139], [-1.153, 2.436, -11.308], [-0.41, 5.11, -11.332], [-3.069, 0.458, -11.316], [-1.83, 4.231, -9.727], [-4.291, -1.03, -9.727], [-3.119, 2.134, -9.728], [-1.555, 4.426, -7.872], [-3.086, 1.796, -7.873], [-4.598, -0.893, -7.871], [-1.542, 0.889, -7.276], [-4.617, 0.888, -7.261], [-3.079, 3.552, -7.184], [-1.539, 0.888, -5.371], [-3.076, -1.776, -5.32], [-4.614, 0.888, -5.363], [-4.619, -0.886, -4.719], [-1.534, 4.443, -4.719], [-3.076, 1.771, -4.719], [-4.614, -0.888, -2.836], [-1.538, 4.44, -2.836], [-3.076, 1.776, -2.836], [-3.076, 0.0, -2.205], [0.0, 0.0, -2.205], [-1.538, 2.664, -2.205], [-3.076, 0.0, -0.312], [0.0, 0.0, -0.312], [-1.538, 2.664, -0.312], [-4.614, -0.888, 0.312], [-1.538, 4.44, 0.312], [-3.076, 1.776, 0.312], [-4.614, -0.888, 2.199], [-1.538, 4.44, 2.199], [-3.076, 1.776, 2.199], [-1.538, 0.888, 2.83], [-3.076, -1.776, 2.83], [-4.614, 0.888, 2.83], [-1.538, 0.887, 4.716], [-3.077, -1.777, 4.716], [-4.614, 0.887, 4.719], [-4.614, -0.89, 5.349], [-1.54, 4.439, 5.348], [-3.075, 1.775, 5.349], [-4.614, -0.893, 7.229], [-1.542, 4.44, 7.229], [-3.072, 1.777, 7.23], [-3.083, 0.002, 7.867], [-4.614, 2.656, 7.868], [-1.532, 2.666, 7.868], [-4.612, 2.639, 9.759], [-3.096, 0.006, 9.757], [-1.519, 2.673, 9.761], [-0.006, 1.744, 10.417], [-3.049, 1.779, 10.412], [-1.559, -0.87, 10.417], [-2.572, 2.078, 12.77], [-4.581, -1.463, 12.779], [-2.03, -0.622, 12.783], [-4.598, 0.888, 12.995], [-3.853, 2.254, 15.144], [-1.544, 3.519, 15.157], [-3.794, -0.442, 15.149], [-1.525, 0.889, 14.89], [-0.75, 2.226, 17.348], [-3.061, 3.555, 17.335], [-0.752, 4.881, 17.34], [-3.065, 0.89, 17.347], [-1.526, 0.888, 19.564], [-3.836, -0.436, 19.576], [-1.518, 3.56, 19.58], [-3.834, 2.215, 19.583], [-0.753, 2.221, 21.835], [-3.063, 3.555, 21.739], [-0.751, 4.886, 21.843], [-3.064, 0.89, 21.843]]}}], "notes_on_the_results": {"notes": ["the search could add or remove atoms at the chemical potentials given, as if from a reservoir, and the interface energy includes what that gained; had the two crystals been their only source, with pure elements left over, the same cells would give 1.75 J/m², or less if those elements reacted in turn"]}, "run_times": ["structure search with the learned potential PET-MAD, 2 runs (79 to 162 atoms): 591 to 1,499 s each on 16 vCPUs (AMD EPYC).", "r²SCAN relaxation in our DFT code (79 atoms): 126 s on 16 vCPUs (AMD EPYC).", "r²SCAN single point in our DFT code (79 atoms): 170 s on 16 vCPUs (AMD EPYC)."]}